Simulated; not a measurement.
{"formula": "La2Si2O7", "space_group": "C2/m", "property": "infrared spectrum", "method": {"name": "r²SCAN, from the harmonic vibrations at Γ and the Born charges", "program": "dft", "known_error": "In our tests of r²SCAN on 200 measured infrared and Raman lines of 41 crystals, half of the frequencies were within 1.6% and nine in ten within 7%, soft ones worst, but no intensity was compared with a measurement."}, "notes": ["By symmetry, the optical modes are 8Ag + 7Bg, seen in Raman spectra alone; and 6Au + 9Bu, seen in infrared spectra alone.", "Only a few kinds of bond are examined in naming a mode's motion, so it may also stretch others.", "The lines are at their harmonic, transverse frequencies. Stability away from Γ wasn't calculated. Intensities are areas, averaged over directions and for a mole of the formula as it's written. A relative one has the largest as 100, and is null where symmetry forbids the line. Brackets give the direction of the field that is absorbed. Only the main shares of the kinetic energy are given.", "The remaining notes are on the crystal's structure and ground state.", "The gap in r²SCAN is typically 20 to 30% too narrow, by our tests."], "caution": "Some of these results are doubtful; see the notes after them.", "structure": {"cell": {"a": 7.269, "b": 9.497, "c": 4.771, "beta": 100.81}, "sites": [["La", "4g", 0, 0.3029, 0], ["Si", "4i", 0.2116, 0, 0.4194], ["O", "2c", 0, 0, 0.5], ["O", "4i", 0.3647, 0, 0.7146], ["O", "8j", 0.2344, 0.1415, 0.2347]], "relaxed_in": "r²SCAN", "starting_structure": "a calculated one from the Alexandria database"}, "values": {"infrared_active_lines": 15, "strongest_line_cm-1": 889, "its_intensity_km_per_mol": 2298, "total_intensity_km_per_mol": 9923, "highest_polar_longitudinal_frequency_cm-1": 1080, "lines": [{"frequency_cm-1": 45, "symmetry": "Bg", "relative_intensity": null, "raman_active": true, "kinetic_energy": "La 91%"}, {"frequency_cm-1": 123, "symmetry": "Au (∥ b)", "relative_intensity": 3, "raman_active": false, "kinetic_energy": "O 81%", "motion": "bends Si₂O₇ groups"}, {"frequency_cm-1": 131, "symmetry": "Ag", "relative_intensity": null, "raman_active": true, "kinetic_energy": "La 70%, O 21%"}, {"frequency_cm-1": 138, "symmetry": "Bu (⊥ b)", "relative_intensity": 2, "raman_active": false, "kinetic_energy": "O 92%", "motion": "bends Si₂O₇ groups"}, {"frequency_cm-1": 164, "symmetry": "Bg", "relative_intensity": null, "raman_active": true, "kinetic_energy": "La 79%"}, {"frequency_cm-1": 171, "symmetry": "Bu (⊥ b)", "relative_intensity": 24, "raman_active": false, "kinetic_energy": "O 50%, La 36%", "motion": "shifts Si₂O₇ groups"}, {"frequency_cm-1": 188, "symmetry": "Au (∥ b)", "relative_intensity": 2, "raman_active": false, "kinetic_energy": "O 98%", "motion": "bends Si₂O₇ groups"}, {"frequency_cm-1": 192, "symmetry": "Bg", "relative_intensity": null, "raman_active": true, "kinetic_energy": "O 86%", "motion": "turns Si₂O₇ groups"}, {"frequency_cm-1": 211, "symmetry": "Bu (⊥ b)", "relative_intensity": 29, "raman_active": false, "kinetic_energy": "O 52%, La 31%, Si 17%", "motion": "stretches La–O"}, {"frequency_cm-1": 220, "symmetry": "Ag", "relative_intensity": null, "raman_active": true, "kinetic_energy": "O 66%, La 26%", "motion": "turns Si₂O₇ groups"}, {"frequency_cm-1": 248, "symmetry": "Au (∥ b)", "relative_intensity": 36, "raman_active": false, "kinetic_energy": "O 69%, La 22%", "motion": "stretches La–O"}, {"frequency_cm-1": 267, "symmetry": "Bg", "relative_intensity": null, "raman_active": true, "kinetic_energy": "O 74%, La 17%", "motion": "turns Si₂O₇ groups"}, {"frequency_cm-1": 327, "symmetry": "Ag", "relative_intensity": null, "raman_active": true, "kinetic_energy": "O 87%", "motion": "bends Si₂O₇ groups"}, {"frequency_cm-1": 355, "symmetry": "Bg", "relative_intensity": null, "raman_active": true, "kinetic_energy": "O 96%", "motion": "bends Si₂O₇ groups"}, {"frequency_cm-1": 362, "symmetry": "Ag", "relative_intensity": null, "raman_active": true, "kinetic_energy": "O 89%", "motion": "bends Si₂O₇ groups"}, {"frequency_cm-1": 364, "symmetry": "Bu (⊥ b)", "relative_intensity": 0, "raman_active": false, "kinetic_energy": "O 95%", "motion": "bends Si₂O₇ groups"}, {"frequency_cm-1": 454, "symmetry": "Bu (⊥ b)", "relative_intensity": 34, "raman_active": false, "kinetic_energy": "O 62%, Si 36%", "motion": "bends Si₂O₇ groups"}, {"frequency_cm-1": 460, "symmetry": "Ag", "relative_intensity": null, "raman_active": true, "kinetic_energy": "O 63%, Si 36%", "motion": "bends Si₂O₇ groups"}, {"frequency_cm-1": 472, "symmetry": "Bu (⊥ b)", "relative_intensity": 27, "raman_active": false, "kinetic_energy": "O 68%, Si 31%", "motion": "bends Si₂O₇ groups"}, {"frequency_cm-1": 479, "symmetry": "Au (∥ b)", "relative_intensity": 4, "raman_active": false, "kinetic_energy": "O 85%", "motion": "bends Si₂O₇ groups"}, {"frequency_cm-1": 494, "symmetry": "Bg", "relative_intensity": null, "raman_active": true, "kinetic_energy": "O 73%, Si 24%", "motion": "bends Si₂O₇ groups"}, {"frequency_cm-1": 522, "symmetry": "Au (∥ b)", "relative_intensity": 9, "raman_active": false, "kinetic_energy": "O 86%", "motion": "bends Si₂O₇ groups"}, {"frequency_cm-1": 634, "symmetry": "Ag", "relative_intensity": null, "raman_active": true, "kinetic_energy": "Si 61%, O 39%", "motion": "stretches Si–O symmetrically"}, {"frequency_cm-1": 829, "symmetry": "Bu (⊥ b)", "relative_intensity": 34, "raman_active": false, "kinetic_energy": "O 86%", "motion": "stretches Si–O"}, {"frequency_cm-1": 872, "symmetry": "Au (∥ b)", "relative_intensity": 90, "raman_active": false, "kinetic_energy": "O 56%, Si 44%", "motion": "stretches Si–O antisymmetrically"}, {"frequency_cm-1": 887, "symmetry": "Ag", "relative_intensity": null, "raman_active": true, "kinetic_energy": "O 64%, Si 36%", "motion": "stretches Si–O antisymmetrically"}, {"frequency_cm-1": 888, "symmetry": "Bg", "relative_intensity": null, "raman_active": true, "kinetic_energy": "O 54%, Si 46%", "motion": "stretches Si–O antisymmetrically"}, {"frequency_cm-1": 889, "symmetry": "Bu (⊥ b)", "relative_intensity": 100, "raman_active": false, "kinetic_energy": "O 57%, Si 43%", "motion": "stretches Si–O antisymmetrically"}, {"frequency_cm-1": 925, "symmetry": "Ag", "relative_intensity": null, "raman_active": true, "kinetic_energy": "O 71%, Si 29%", "motion": "stretches Si–O"}, {"frequency_cm-1": 1022, "symmetry": "Bu (⊥ b)", "relative_intensity": 37, "raman_active": false, "kinetic_energy": "O 88%", "motion": "stretches Si–O antisymmetrically"}]}, "ground_state": {"method": "r²SCAN", "program": "dft", "energy_above_hull_meV_per_atom": 62, "magnetic_order": "none"}, "notes_on_the_results": {"notes": ["The second strongest line, at 872 cm⁻¹, is 90% as strong as the strongest, so a small error could make them change places.", "The Born charges, as means over directions and each element's atoms, are 4.02 for La, 3.50 for Si and −2.15 for O. A line's dipole needn't follow from the mean Born charges, since their principal values run from −3.56 to −1.23 for O.", "The remaining notes are on the crystal's structure and ground state.", "The crystal lies 62 meV per atom above another structure of this formula, in space group P4_1."]}, "run_times": {"this_property": ["r²SCAN DFPT Γ-point phonons, permittivity and Born charges with their ground state (11 atoms, 75 k-points, further k-points of its own for the field's response): 17 s on 16 vCPUs (AMD EPYC)."]}}